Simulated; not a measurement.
{"formula": "AuIn2S3Cl", "space_group": "R-3m", "property": "relaxed structure and formation energy", "method": {"name": "r²SCAN", "program": "dft", "known_error": "On compounds other than oxides and halides in our tests, it missed measured formation enthalpies by 0.06 eV per atom and volumes by 1.6% on average. Its competing phases and elements may have used any of our builds. Put on one zero, their energies agreed within 0.13 meV per atom in nine of ten, but about one magnetic run in fifty ended in another state."}, "notes": ["A learned potential took the relaxation's first steps, and DFT finished it. No distortion of lower symmetry was looked for, except any that an order of spins or orbitals brings, so the crystal may be unstable against one.", "The values with spin–orbit coupling rest on a further run, with no atom moved. All the others leave it out.", "The hull is built from a list of measured and predicted phases of these elements, in the same method. Most of those were relaxed by a learned potential and then loosely by DFT, which in a few left the potential's cell as it was.", "In our tests the cohesive energies of 22 transition metals missed by 0.4 eV per atom on average, and a compound carries its elements' errors in proportion.", "A label such as In1 counts that element's sites, in the structure's order.", "Our list of phases has no other structure of this formula, so none was compared."], "caution": "Some of these results are doubtful; see the notes after them.", "values": {"formation_energy_eV_per_atom": -0.709, "energy_above_hull_meV_per_atom": 48, "cohesive_energy_eV_per_atom": 3.33, "band_gap_eV": 0.54, "gap_is_direct": false, "least_direct_gap_eV": 0.56, "density_g_per_cm3": 5.69, "volume_Å3_per_atom": 23.26, "magnetic_order": "none", "formation_energy_with_spin_orbit_eV_per_atom": -0.703, "band_gap_with_spin_orbit_eV": 0.49, "least_direct_gap_with_spin_orbit_eV": 0.49, "dimensions_of_bonding": 3, "is_polar": false, "nearest_neighbours_Å": {"Au–S": 2.42, "In–S": 2.59, "In–Cl": 2.74}, "neighbours": {"Au": "3 S at 2.42 Å, 1 Au at 3.03 Å and 1 Cl at 3.19 Å [AuS₃ trigonal plane]", "In1": "6 S at 2.65 Å [InS₆ octahedron, angles 83 to 97°]", "In2": "4 S at 2.59 Å and 2 Cl at 2.74 Å [InS₄Cl₂ octahedron, angles 86 to 94°]", "S": "1 Au at 2.42 Å and 3 In (2 at 2.59 and 1 at 2.65 Å)", "Cl": "3 In at 2.74 Å and 1 Au at 3.19 Å"}, "shortest_distances_of_other_pairs_Å": {"In–In": 3.86}, "lowest_mixture_of_other_formulas": [{"formula": "AuInS2", "space_group": "R-3m", "share_of_atoms": 0.571, "formation_energy_eV_per_atom": -0.534, "structure_is_from": "OQMD"}, {"formula": "InSCl", "space_group": "P2_1/c", "share_of_atoms": 0.429, "formation_energy_eV_per_atom": -1.052, "structure_is_from": "Alexandria"}], "energy_above_that_mixture_meV_per_atom": 48}, "structure": {"cell": {"a": 7.727, "c": 18.893}, "sites": [["Au", "6c", 0, 0, 0.4199], ["In", "3a", 0, 0, 0], ["In", "9d", 0.5, 0, 0.5], ["S", "18h", 0.1523, 0.8477, 0.09], ["Cl", "6c", 0, 0, 0.2508]], "relaxed_in": "r²SCAN", "before_relaxation": {"source": "a calculated one, made by putting other elements into a structure from the Materials Project or the Crystallography Open Database and relaxing it with the learned potential PET-OMat", "space_group": "R-3m", "cell": {"a": 7.785, "c": 19.25}, "sites": [["Au", "6c", 0, 0, 0.421], ["In", "3a", 0, 0, 0], ["In", "9d", 0.5, 0, 0.5], ["S", "18h", 0.1525, 0.8475, 0.0901], ["Cl", "6c", 0, 0, 0.2501]]}}, "notes_on_the_results": {"notes": ["With a gap as narrow as this crystal's, r²SCAN can put the wrong valley lowest, as it does in Ge.", "Through its 3 S and 1 Cl, Au shares corners with 12 In. Through its 6 S, In1 shares edges with 6 In, and corners with 6 Au. Through its 4 S and 2 Cl, In2 shares edges with 6 In, and corners with 6 Au.", "The formation energy is relative to fcc Au, tetragonal In, orthorhombic S₈ and Cl₂ molecules.", "No moments survive from a start with parallel spins.", "The band gap is indirect, from the zone-boundary point k = (0.5, 0, 0.5) to Γ. The least direct gap lies at Γ. Here k is in the reciprocal axes of the conventional cell.", "In our tests on compounds of Rh, Ir, Pd, Pt or Au with oxygen or a halogen, so narrow a gap in r²SCAN was typically 45 to 65% narrower than HSE06's, which may itself be too wide."]}, "run_times": {"relaxation_and_ground_state": ["The learned potential PET-MAD, first guess at the structure, which DFT may not use (14 atoms): 9 s on 4 vCPUs (AMD EPYC).", "r²SCAN single point, 4 runs (14 atoms): from 7 s (50 k-points) to 14 s (3×3×3 k-mesh, spin-polarised) on 4 vCPUs (Intel Xeon), summing to 42 s.", "r²SCAN relaxation (14 atoms, 4×4×4 k-mesh, 5 steps): 16 s on 4 vCPUs (Intel Xeon 6975P-C).", "r²SCAN single point with band energies, 2 runs (14 atoms, 4×4×4 k-mesh): 10 s (bands at 30 k-points) and 13 s (bands at 61 k-points) on 4 vCPUs.", "r²SCAN+SOC single point with band energies (14 atoms, 50 k-points, bands at 9 k-points): 36 s on 4 vCPUs (Intel Xeon Platinum 8488C).", "Together these used 8.4 vCPU-minutes."]}}